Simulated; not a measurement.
{"formula": "CaZnSi2O6", "space_group": "C2/c", "property": "surface energy and band edges", "of": {"face": "(1 1 0)", "termination": "O, with Zn at 0.43 Å beneath it as cut"}, "method": {"name": "r²SCAN on a slab, with HSE06 for the band edges that are marked so", "program": "dft", "known_error": "In our tests on ten faces, ionisation energies were on average 0.4 eV off in HSE06 and 0.8 in r²SCAN, and up to 1.1 and 1.7 too low (MgO), and seven faces' affinities 0.3 and 0.4 eV off on average, and up to 0.9 and 1.2; the surface energy is untested."}, "notes": ["The band edges are the crystal's own, and leave out the face's states in the gap.", "The cut breaks 11.7 Zn–O (2.07 to 2.16 Å) and 5.9 Ca–O (2.35 Å) bonds per nm², for the two new faces together.", "The slab is bare and stoichiometric. A learned potential (PET-OMat) chose its cut and starting positions, from which r²SCAN relaxed it, with its middle held. A reconstruction may have been missed.", "The remaining notes are on the crystal's structure and ground state.", "The gap in r²SCAN is typically 20 to 30% too narrow, by our tests."], "values": {"surface_energy_J_per_m2": 0.91, "ionisation_energy_eV": 7.68, "electron_affinity_eV": 2.7, "ionisation_energy_hse06_eV": 8.54, "electron_affinity_hse06_eV": 2.36, "gap_at_face_eV": 4.47, "filled_surface_states_above_valence_top_eV": 0.16, "empty_surface_states_below_conduction_bottom_eV": 0.35, "tensile_surface_stress_averaged_over_directions_N_per_m": 1.8, "outer_atoms_move_out_from_slab_middle_A": {"O": 0.02}}, "structure": {"cell": {"a": 9.815, "b": 8.95, "c": 5.256, "beta": 105.93}, "sites": [["Ca", "4e", 0, 0.2009, 0.25], ["Zn", "4e", 0, 0.5943, 0.25], ["Si", "8f", 0.2136, 0.0927, 0.7699], ["O", "8f", 0.1164, 0.4111, 0.1439], ["O", "8f", 0.1396, 0.2492, 0.6775], ["O", "8f", 0.1499, 0.0186, 0.005]], "relaxed_in": "r²SCAN", "starting_structure": "a measured one from the Crystallography Open Database", "slab": {"atoms": 60, "thickness_A": 19.5, "surface_cell": {"a": 5.26, "b": 6.64, "gamma": 78.3}}}, "ground_state": {"method": "r²SCAN", "program": "dft", "energy_above_hull_meV_per_atom": 10, "magnetic_order": "none"}, "notes_on_the_results": {"notes": ["Another cut of this face gives 1.0 J/m²."]}, "run_times": {"this_property": ["The learned potential PET-OMat, first guess at the structure, which DFT may not use (20 atoms): 15 s on 4 vCPUs (AMD EPYC).", "The learned potential PET-OMat, screening and relaxations of candidate slabs, 4 runs: from 5.1 min (at most 128 atoms, 1 face) to 17 min (at most 128 atoms, 14 faces) on 16 vCPUs (AMD EPYC), summing to 34 min.", "r²SCAN relaxation in a fixed cell, 10 runs (cell with vacuum): from 18 s (40 atoms, 12 k-points, 6 steps) to 64 s (100 atoms, 9 k-points, 8 steps) on 16 vCPUs, summing to 6.3 min.", "r²SCAN single point, 13 runs (cell with vacuum): from 10 s (60 atoms, 6 k-points) to 2.1 min (100 atoms, 12 k-points) on 16 vCPUs, summing to 7.0 min.", "r²SCAN single point, 5 runs: from 20 s (20 atoms, 4×4×4 k-mesh) to 32 s (40 atoms, 6 k-points, cell with vacuum) on 4 vCPUs (AMD EPYC), summing to 2.0 min.", "r²SCAN single point with band energies, 5 runs (cell with vacuum): from 48 s (60 atoms, 16 k-points, bands at 29 k-points) to 2.0 min (100 atoms, 12 k-points, bands at 20 k-points) on 16 vCPUs (AMD EPYC), summing to 7.1 min.", "r²SCAN single point with band energies, 2 runs (20 atoms, bands at 1 k-point): 9 s (30 k-points) and 11 s (36 k-points) on 4 vCPUs (AMD EPYC).", "HSE06 single point with band energies (20 atoms, 30 k-points, bands at 2 k-points): 20 s on 16 vCPUs (AMD EPYC).", "HSE06 single point, 5 runs (cell with vacuum): from 4.0 min (40 atoms, 6 k-points) to 16 min (60 atoms, 4 k-points) on 16 vCPUs (AMD EPYC), summing to 44 min.", "Together these used 27 vCPU-hours.", "These runs were for 5 cuts of its faces together."]}}